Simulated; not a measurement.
{"material": "amorphous CaHfO₃ on Si", "family": "amorphous insulators on silicon, germanium and other cubic channels", "design": {"channel": "Si", "host": "Hf", "guest": "Ca", "share": 0.5, "nitrogen": 0}, "what": "one periodic stack of amorphous CaHfO₃ and Si(001), with two interfaces", "formula": "Ca23Hf23O85Si88", "method": "A stack is periodic, with two abrupt interfaces on Si(001), and has no native oxide, interlayer, hydrogen or fixed charge. The insulator has just enough extra anions to take the electrons of the faces' cut bonds. The insulator was melted and quenched between the faces by the learned potential PET-MAD, with every mass set to 25 u, under restraints that keep the channel whole, its back bonds free of anions, the anions apart and the film unpolarised. Then r²SCAN relaxed it for up to about eight steps at one k-point, with the channel's inner planes held, and lined up the two sides by the potentials at their atoms. The insulator's edges are medians over 6 cells of the glass alone, which PET-MAD quenched and r²SCAN relaxed. They are from PBE0 with 1/ε∞ of exact exchange, in one snapshot of PET-MAD's zero-point and 300 K vibrations. The channel's edges are HSE06's at r²SCAN's lattice, with the valence edge raised as spin–orbit coupling raises r²SCAN's. The code is our DFT code, but for the channel's lattice and spin–orbit shift and the glass's ε∞, which are VASP's.", "check_against_measurements": {"summary": "This method failed its check, against internal photoemission from one group on 12 channels and photoemission from seven groups on silicon. Between channels, a change in the insulator's conduction edge over the channel's valence edge was 0.68 eV off (root mean square), where 0.5 was allowed and predicting no change gives 0.70. A change of insulator was 0.69 eV off for electrons, against 0.64, and 0.87 for holes, against 0.92. Without silica, both were about twice as far off as predicting no change. Against internal photoemission, the conduction edges of insulators other than silica lay 0.5 eV too low on silicon, on average, and 0.5 eV too high on germanium. Barriers for holes were 0.7 eV too high on average, and Al₂O₃'s and HfO₂'s on silicon 0.9 to 2.3 eV too high. Nine of the alloy channels weren't compared, SiGe among them. The channel's gap, which the barrier for electrons subtracts, is unchecked, as are the density, the permittivity and the bonds.", "properties": {}}, "caveats": ["The potential feels no long-range field, and it sets where the ions near the interface end up, and so the interface's dipole. Melting eight pairs again in r²SCAN moved their mean barriers by up to 0.7 eV, and the standard errors leave that out.", "A stack has a gap if r²SCAN gives it over 0.3 eV at its one k-point. The others are averaged in, and the mean is unsound if they are the majority.", "By our own rule, a cell is partly crystallised if its cations' strongest Bragg peak is over half a perfect crystal's. Glassy ones have 0.15 to 0.4 of it, and some lie between.", "The hybrid's gaps of these glasses can miss those of real films by about 2 eV either way. Silica's is 9.9 eV against a measured 8.9 (Afanas'ev and Stesmans, 2000)."], "against_photoemission": "This very pair wasn't compared. In the check's Al₂Hf₂O₇ on Si, the insulator's conduction edge over the channel's valence edge is 0.76 eV below one group's measured value, and the barrier for holes is 1.77 eV above one group's measured value. In the check's HfO₂ on Si, the insulator's conduction edge over the channel's valence edge is 0.65 eV below the median of 3 series of measurements (whose values span 0.1 eV), and the barrier for holes is 1.12 eV above the median of 6 series of measurements (whose values span 0.6 eV). In the check's Hf₀.₇Si₀.₃O₂ on Si, the insulator's conduction edge over the channel's valence edge is 0.37 eV below the median of 2 series of measurements (whose values span 0.5 eV), and the barrier for holes is 1.20 eV above the median of 2 series of measurements (whose values span 0.6 eV). In the check's Hf₀.₉Si₀.₁O₂ on Si, the insulator's conduction edge over the channel's valence edge is 0.25 eV below one group's measured value, and the barrier for holes is 0.63 eV above one group's measured value. This design may miss by another amount.", "this_stack": {"electron_barrier_ev": 1.527, "hole_barrier_ev": 3.299, "r2scan_gap_at_one_k_point_ev": 1.215}, "mean_of_all_stacks": {"electron_barrier_ev": 1.688, "hole_barrier_ev": 3.138, "percent_with_a_gap": 100.0}, "partly_crystallised": false, "strongest_bragg_peak_of_the_cations": 0.222, "mean_atom_of_the_channel_faces": {"bonds_to_insulator_anions": 2.0, "bonds_to_insulator_cations": 0.0, "bonds_along_the_face": 0.0, "share_with_under_four_bonds": 0.0}, "largest_force_left_ev_angstrom": 0.134, "quench_ps": 13.8, "structure_from_learned_potential": {"lattice_angstrom": [[10.88, 0.0, 0.0], [0.0, 10.88, 0.0], [0.0, 0.0, 32.026]], "sites_fractional": [["Si", 0.0302, 0.0258, 0.4198], ["Si", 0.2339, 0.2325, 0.421], ["Si", 0.9837, 0.4835, 0.4234], ["Si", 0.2759, 0.7784, 0.4256], ["Si", 0.4815, 0.9901, 0.4297], ["Si", 0.7817, 0.268, 0.4281], ["Si", 0.5228, 0.524, 0.4282], ["Si", 0.7273, 0.7406, 0.431], ["Si", 0.1272, 0.379, 0.3812], ["Si", 0.3763, 0.1209, 0.3818], ["Si", 0.1356, 0.8791, 0.3805], ["Si", 0.3815, 0.6308, 0.3843], ["Si", 0.6283, 0.3738, 0.3872], ["Si", 0.8801, 0.1306, 0.3811], ["Si", 0.6242, 0.8809, 0.3864], ["Si", 0.8727, 0.6331, 0.3852], ["Si", 0.0026, 0.2542, 0.3384], ["Si", 0.2548, 0.0024, 0.3376], ["Si", 0.0014, 0.752, 0.341], ["Si", 0.2549, 0.5052, 0.3409], ["Si", 0.5028, 0.2521, 0.3419], ["Si", 0.751, 0.001, 0.3415], ["Si", 0.5045, 0.7545, 0.3408], ["Si", 0.7494, 0.5015, 0.3419], ["Si", 0.125, 0.125, 0.2972], ["Si", 0.375, 0.375, 0.2972], ["Si", 0.125, 0.625, 0.2972], ["Si", 0.375, 0.875, 0.2972], ["Si", 0.625, 0.125, 0.2972], ["Si", 0.875, 0.375, 0.2972], ["Si", 0.625, 0.625, 0.2972], ["Si", 0.875, 0.875, 0.2972], ["Si", 0.0, 0.0, 0.2548], ["Si", 0.25, 0.25, 0.2548], ["Si", 0.0, 0.5, 0.2548], ["Si", 0.25, 0.75, 0.2548], ["Si", 0.5, 0.0, 0.2548], ["Si", 0.75, 0.25, 0.2548], ["Si", 0.5, 0.5, 0.2548], ["Si", 0.75, 0.75, 0.2548], ["Si", 0.125, 0.375, 0.2123], ["Si", 0.375, 0.125, 0.2123], ["Si", 0.125, 0.875, 0.2123], ["Si", 0.375, 0.625, 0.2123], ["Si", 0.625, 0.375, 0.2123], ["Si", 0.875, 0.125, 0.2123], ["Si", 0.625, 0.875, 0.2123], ["Si", 0.875, 0.625, 0.2123], ["Si", 0.0, 0.25, 0.1699], ["Si", 0.25, 0.0, 0.1699], ["Si", 0.0, 0.75, 0.1699], ["Si", 0.25, 0.5, 0.1699], ["Si", 0.5, 0.25, 0.1699], ["Si", 0.75, 0.0, 0.1699], ["Si", 0.5, 0.75, 0.1699], ["Si", 0.75, 0.5, 0.1699], ["Si", 0.125, 0.125, 0.1274], ["Si", 0.375, 0.375, 0.1274], ["Si", 0.125, 0.625, 0.1274], ["Si", 0.375, 0.875, 0.1274], ["Si", 0.625, 0.125, 0.1274], ["Si", 0.875, 0.375, 0.1274], ["Si", 0.625, 0.625, 0.1274], ["Si", 0.875, 0.875, 0.1274], ["Si", 0.9985, 0.9981, 0.0819], ["Si", 0.2471, 0.2511, 0.0843], ["Si", 0.9959, 0.5031, 0.0871], ["Si", 0.2478, 0.7514, 0.0839], ["Si", 0.4989, 0.0004, 0.0851], ["Si", 0.7479, 0.247, 0.0842], ["Si", 0.4972, 0.5, 0.0837], ["Si", 0.7506, 0.749, 0.0836], ["Si", 0.1118, 0.3763, 0.045], ["Si", 0.3685, 0.1207, 0.0425], ["Si", 0.1204, 0.8675, 0.0383], ["Si", 0.3703, 0.6238, 0.0406], ["Si", 0.6166, 0.3679, 0.0418], ["Si", 0.8667, 0.1198, 0.0391], ["Si", 0.6212, 0.8727, 0.0419], ["Si", 0.8747, 0.6185, 0.0418], ["Si", 0.9704, 0.2728, 0.0011], ["Si", 0.2684, 0.9767, 0.9986], ["Si", 0.0114, 0.7212, 0.9952], ["Si", 0.2162, 0.5157, 0.0026], ["Si", 0.5066, 0.2247, 0.9986], ["Si", 0.7158, 0.0151, 0.9962], ["Si", 0.4807, 0.7674, 0.9985], ["Si", 0.7601, 0.4744, 0.0014], ["O", 0.8063, 0.0445, 0.544], ["O", 0.0529, 0.5091, 0.7005], ["O", 0.0984, 0.7493, 0.6135], ["O", 0.2657, 0.4482, 0.9601], ["Ca", 0.465, 0.5326, 0.9328], ["O", 0.434, 0.252, 0.5444], ["O", 0.3114, 0.3822, 0.623], ["O", 0.1672, 0.0668, 0.5415], ["O", 0.5709, 0.9819, 0.5575], ["O", 0.6657, 0.6876, 0.7992], ["O", 0.2659, 0.3867, 0.8804], ["Hf", 0.9983, 0.3275, 0.6954], ["Hf", 0.31, 0.8985, 0.7473], ["O", 0.2461, 0.027, 0.9524], ["Ca", 0.507, 0.8207, 0.5986], ["O", 0.4709, 0.4928, 0.4752], ["Ca", 0.8632, 0.0457, 0.6137], ["Hf", 0.0147, 0.4509, 0.5263], ["O", 0.0171, 0.8042, 0.539], ["Ca", 0.3638, 0.8908, 0.9104], ["O", 0.5393, 0.0974, 0.7219], ["Ca", 0.6993, 0.4773, 0.7696], ["O", 0.868, 0.3122, 0.8371], ["O", 0.8184, 0.6114, 0.8833], ["Ca", 0.8159, 0.1497, 0.7971], ["O", 0.3725, 0.8686, 0.9876], ["O", 0.612, 0.0336, 0.8165], ["O", 0.3801, 0.5244, 0.5528], ["O", 0.0614, 0.5317, 0.5784], ["O", 0.6154, 0.1252, 0.9883], ["O", 0.7916, 0.9469, 0.75], ["O", 0.1071, 0.587, 0.8503], ["O", 0.1238, 0.1373, 0.4376], ["O", 0.9576, 0.2098, 0.7418], ["O", 0.3107, 0.2903, 0.4588], ["O", 0.4996, 0.6027, 0.6257], ["O", 0.3111, 0.0764, 0.7703], ["Ca", 0.7651, 0.4264, 0.9017], ["Hf", 0.5717, 0.8445, 0.8133], ["Hf", 0.6937, 0.0087, 0.8898], ["O", 0.1177, 0.9802, 0.7291], ["Hf", 0.6435, 0.955, 0.7082], ["O", 0.3166, 0.8466, 0.5636], ["O", 0.8726, 0.0285, 0.87], ["Ca", 0.2209, 0.6139, 0.7358], ["O", 0.5292, 0.7289, 0.9526], ["O", 0.3006, 0.6428, 0.899], ["O", 0.0396, 0.222, 0.9609], ["O", 0.217, 0.7272, 0.4682], ["Hf", 0.047, 0.9767, 0.8557], ["Hf", 0.94, 0.6879, 0.5842], ["O", 0.8657, 0.5959, 0.6357], ["O", 0.9762, 0.963, 0.461], ["O", 0.9393, 0.7701, 0.9561], ["O", 0.1721, 0.2578, 0.7074], ["Hf", 0.1405, 0.9051, 0.5698], ["Hf", 0.5265, 0.2391, 0.8944], ["Ca", 0.9337, 0.2102, 0.8998], ["Ca", 0.6863, 0.247, 0.6959], ["Ca", 0.9521, 0.1272, 0.5052], ["Ca", 0.7469, 0.7313, 0.936], ["Hf", 0.9643, 0.895, 0.7587], ["O", 0.3831, 0.8764, 0.4433], ["O", 0.5139, 0.0425, 0.8993], ["O", 0.7349, 0.0538, 0.6685], ["Ca", 0.6601, 0.5577, 0.5201], ["O", 0.4964, 0.8657, 0.755], ["O", 0.3981, 0.553, 0.7087], ["O", 0.1812, 0.857, 0.8683], ["O", 0.7749, 0.792, 0.4762], ["Ca", 0.3816, 0.0431, 0.5276], ["O", 0.7975, 0.8151, 0.5843], ["O", 0.4495, 0.2654, 0.9528], ["O", 0.3929, 0.3146, 0.7643], ["O", 0.9514, 0.8212, 0.8154], ["O", 0.6963, 0.532, 0.9604], ["Ca", 0.8286, 0.4046, 0.5999], ["Ca", 0.3853, 0.7031, 0.5133], ["Ca", 0.1069, 0.8659, 0.6695], ["O", 0.1107, 0.1257, 0.8786], ["O", 0.1772, 0.3623, 0.529], ["Hf", 0.9989, 0.4312, 0.8301], ["O", 0.0294, 0.5378, 0.4684], ["Hf", 0.2559, 0.7066, 0.8396], ["O", 0.0245, 0.0452, 0.798], ["O", 0.86, 0.5641, 0.5418], ["O", 0.6342, 0.6232, 0.4429], ["O", 0.8612, 0.3699, 0.9832], ["Hf", 0.1366, 0.1567, 0.7583], ["O", 0.5215, 0.0512, 0.473], ["O", 0.5624, 0.8292, 0.6704], ["O", 0.1381, 0.3275, 0.7998], ["O", 0.5536, 0.352, 0.6564], ["O", 0.4217, 0.8038, 0.8422], ["O", 0.693, 0.6137, 0.7107], ["Hf", 0.3511, 0.3786, 0.5126], ["O", 0.215, 0.783, 0.781], ["Hf", 0.8807, 0.594, 0.6958], ["O", 0.4367, 0.2373, 0.839], ["Hf", 0.7123, 0.8823, 0.5347], ["O", 0.7576, 0.2111, 0.4731], ["Ca", 0.6385, 0.1798, 0.529], ["O", 0.7058, 0.2002, 0.8974], ["O", 0.2854, 0.8007, 0.6969], ["Ca", 0.1338, 0.2326, 0.589], ["Hf", 0.1649, 0.516, 0.9074], ["O", 0.7379, 0.9572, 0.9493], ["O", 0.8865, 0.548, 0.7975], ["O", 0.9409, 0.3001, 0.5479], ["O", 0.0679, 0.0031, 0.6172], ["Ca", 0.0036, 0.7597, 0.4727], ["Ca", 0.3654, 0.3464, 0.6928], ["O", 0.5807, 0.7405, 0.5363], ["Hf", 0.5013, 0.1678, 0.7806], ["O", 0.1156, 0.6126, 0.9785], ["Ca", 0.238, 0.576, 0.6073], ["O", 0.0094, 0.4142, 0.8944], ["O", 0.8845, 0.3776, 0.438], ["Hf", 0.5307, 0.6496, 0.6848], ["O", 0.6993, 0.835, 0.8642], ["O", 0.9495, 0.2672, 0.6397], ["O", 0.3151, 0.5525, 0.8039], ["O", 0.6406, 0.3956, 0.5676], ["O", 0.9648, 0.758, 0.7159], ["O", 0.6532, 0.2681, 0.7697], ["Ca", 0.223, 0.2178, 0.9298], ["O", 0.5649, 0.4154, 0.8886], ["Hf", 0.3125, 0.377, 0.8175], ["Hf", 0.4879, 0.4217, 0.6039], ["Hf", 0.8221, 0.696, 0.8315], ["O", 0.8303, 0.4138, 0.7082]]}, "structure_after_r2scan": {"lattice_angstrom": [[10.88, 0.0, 0.0], [0.0, 10.88, 0.0], [0.0, 0.0, 32.026]], "sites_fractional": [["Si", 0.03, 0.0254, 0.419], ["Si", 0.2338, 0.2311, 0.4212], ["Si", 0.9835, 0.4844, 0.4226], ["Si", 0.276, 0.779, 0.425], ["Si", 0.4826, 0.989, 0.4295], ["Si", 0.7826, 0.2689, 0.4265], ["Si", 0.5217, 0.524, 0.4272], ["Si", 0.7275, 0.7383, 0.4297], ["Si", 0.1287, 0.3795, 0.3818], ["Si", 0.3769, 0.1212, 0.3823], ["Si", 0.1359, 0.8793, 0.38], ["Si", 0.3808, 0.6311, 0.3841], ["Si", 0.6273, 0.3735, 0.387], ["Si", 0.8804, 0.1307, 0.3805], ["Si", 0.6248, 0.8808, 0.3863], ["Si", 0.8728, 0.6329, 0.3845], ["Si", 0.0039, 0.255, 0.3384], ["Si", 0.2559, 0.0033, 0.3375], ["Si", 0.0017, 0.7521, 0.3406], ["Si", 0.2547, 0.5048, 0.3406], ["Si", 0.5022, 0.2516, 0.3415], ["Si", 0.7512, 0.0009, 0.3411], ["Si", 0.5044, 0.7547, 0.3406], ["Si", 0.7488, 0.5006, 0.3415], ["Si", 0.125, 0.125, 0.2972], ["Si", 0.375, 0.375, 0.2972], ["Si", 0.125, 0.625, 0.2972], ["Si", 0.375, 0.875, 0.2972], ["Si", 0.625, 0.125, 0.2972], ["Si", 0.875, 0.375, 0.2972], ["Si", 0.625, 0.625, 0.2972], ["Si", 0.875, 0.875, 0.2972], ["Si", 0.0, 0.0, 0.2548], ["Si", 0.25, 0.25, 0.2548], ["Si", 0.0, 0.5, 0.2548], ["Si", 0.25, 0.75, 0.2548], ["Si", 0.5, 0.0, 0.2548], ["Si", 0.75, 0.25, 0.2548], ["Si", 0.5, 0.5, 0.2548], ["Si", 0.75, 0.75, 0.2548], ["Si", 0.125, 0.375, 0.2123], ["Si", 0.375, 0.125, 0.2123], ["Si", 0.125, 0.875, 0.2123], ["Si", 0.375, 0.625, 0.2123], ["Si", 0.625, 0.375, 0.2123], ["Si", 0.875, 0.125, 0.2123], ["Si", 0.625, 0.875, 0.2123], ["Si", 0.875, 0.625, 0.2123], ["Si", 0.0, 0.25, 0.1699], ["Si", 0.25, 0.0, 0.1699], ["Si", 0.0, 0.75, 0.1699], ["Si", 0.25, 0.5, 0.1699], ["Si", 0.5, 0.25, 0.1699], ["Si", 0.75, 0.0, 0.1699], ["Si", 0.5, 0.75, 0.1699], ["Si", 0.75, 0.5, 0.1699], ["Si", 0.125, 0.125, 0.1274], ["Si", 0.375, 0.375, 0.1274], ["Si", 0.125, 0.625, 0.1274], ["Si", 0.375, 0.875, 0.1274], ["Si", 0.625, 0.125, 0.1274], ["Si", 0.875, 0.375, 0.1274], ["Si", 0.625, 0.625, 0.1274], ["Si", 0.875, 0.875, 0.1274], ["Si", 0.9993, 0.9977, 0.0821], ["Si", 0.2478, 0.2508, 0.0846], ["Si", 0.9969, 0.5023, 0.0872], ["Si", 0.2483, 0.7515, 0.0839], ["Si", 0.4995, 0.0006, 0.0851], ["Si", 0.7487, 0.2465, 0.0841], ["Si", 0.4979, 0.4996, 0.0839], ["Si", 0.7515, 0.7486, 0.0839], ["Si", 0.1137, 0.3754, 0.045], ["Si", 0.3695, 0.1219, 0.0424], ["Si", 0.1213, 0.8683, 0.0383], ["Si", 0.3718, 0.6236, 0.0407], ["Si", 0.618, 0.369, 0.0419], ["Si", 0.8692, 0.1202, 0.0389], ["Si", 0.6234, 0.8729, 0.0421], ["Si", 0.8755, 0.619, 0.0422], ["Si", 0.9722, 0.2741, 0.0009], ["Si", 0.2704, 0.977, 0.9991], ["Si", 0.0129, 0.7204, 0.996], ["Si", 0.2175, 0.5152, 0.0029], ["Si", 0.5096, 0.2251, 0.9992], ["Si", 0.7177, 0.0159, 0.9968], ["Si", 0.4825, 0.7684, 0.9992], ["Si", 0.7625, 0.4754, 0.0019], ["O", 0.8045, 0.0434, 0.5414], ["O", 0.0634, 0.5131, 0.6999], ["O", 0.0997, 0.7491, 0.6127], ["O", 0.2674, 0.4482, 0.9603], ["Ca", 0.469, 0.534, 0.9346], ["O", 0.4366, 0.2562, 0.5453], ["O", 0.318, 0.3821, 0.6236], ["O", 0.1682, 0.0659, 0.5414], ["O", 0.5715, 0.9818, 0.5586], ["O", 0.6701, 0.6932, 0.7984], ["O", 0.2689, 0.3876, 0.8804], ["Hf", 0.008, 0.3306, 0.6947], ["Hf", 0.3113, 0.9029, 0.7463], ["O", 0.2481, 0.0274, 0.9527], ["Ca", 0.5087, 0.8183, 0.5982], ["O", 0.4693, 0.4922, 0.4743], ["Ca", 0.8536, 0.0242, 0.6108], ["Hf", 0.014, 0.4514, 0.5252], ["O", 0.0186, 0.8034, 0.5378], ["Ca", 0.3688, 0.8933, 0.9112], ["O", 0.5421, 0.1012, 0.7207], ["Ca", 0.712, 0.4765, 0.7691], ["O", 0.873, 0.3179, 0.8353], ["O", 0.8207, 0.6149, 0.8823], ["Ca", 0.8197, 0.1545, 0.7962], ["O", 0.3749, 0.8698, 0.9879], ["O", 0.6164, 0.0382, 0.8165], ["O", 0.3818, 0.5243, 0.5529], ["O", 0.0591, 0.5313, 0.578], ["O", 0.6179, 0.1258, 0.9881], ["O", 0.7934, 0.9528, 0.7488], ["O", 0.1134, 0.5905, 0.85], ["O", 0.1225, 0.1368, 0.4375], ["O", 0.9639, 0.2088, 0.74], ["O", 0.3111, 0.2826, 0.4602], ["O", 0.5148, 0.5986, 0.6227], ["O", 0.3163, 0.0811, 0.7707], ["Ca", 0.7708, 0.4302, 0.9023], ["Hf", 0.5755, 0.8489, 0.8135], ["Hf", 0.6995, 0.0119, 0.8903], ["O", 0.1241, 0.9823, 0.7294], ["Hf", 0.6428, 0.9547, 0.708], ["O", 0.3186, 0.8486, 0.5632], ["O", 0.8803, 0.0296, 0.8713], ["Ca", 0.2334, 0.6169, 0.7353], ["O", 0.5323, 0.7309, 0.9532], ["O", 0.3052, 0.6439, 0.8998], ["O", 0.0415, 0.2257, 0.9601], ["O", 0.217, 0.7288, 0.468], ["Hf", 0.0529, 0.9805, 0.8554], ["Hf", 0.9406, 0.6884, 0.5831], ["O", 0.8689, 0.6008, 0.6358], ["O", 0.9751, 0.9629, 0.4603], ["O", 0.9418, 0.7693, 0.9565], ["O", 0.1806, 0.2595, 0.7074], ["Hf", 0.1413, 0.9035, 0.569], ["Hf", 0.5324, 0.2419, 0.8948], ["Ca", 0.9408, 0.2144, 0.8986], ["Ca", 0.6936, 0.2456, 0.6949], ["Ca", 0.9502, 0.1281, 0.5031], ["Ca", 0.7498, 0.7333, 0.9363], ["Hf", 0.9662, 0.9014, 0.758], ["O", 0.3831, 0.8767, 0.4428], ["O", 0.5196, 0.0459, 0.8995], ["O", 0.7322, 0.0497, 0.6668], ["Ca", 0.6601, 0.5578, 0.5189], ["O", 0.4989, 0.8751, 0.7557], ["O", 0.4073, 0.5552, 0.7065], ["O", 0.1862, 0.859, 0.8678], ["O", 0.7737, 0.7905, 0.4751], ["Ca", 0.3827, 0.0449, 0.5279], ["O", 0.7977, 0.8184, 0.5829], ["O", 0.4548, 0.2679, 0.9532], ["O", 0.3979, 0.318, 0.7642], ["O", 0.9554, 0.8255, 0.8141], ["O", 0.7004, 0.5344, 0.9607], ["Ca", 0.8321, 0.4075, 0.5993], ["Ca", 0.3843, 0.7033, 0.5127], ["Ca", 0.1086, 0.8679, 0.6688], ["O", 0.1184, 0.1288, 0.878], ["O", 0.1775, 0.3667, 0.5294], ["Hf", 0.005, 0.4367, 0.8296], ["O", 0.0297, 0.539, 0.4677], ["Hf", 0.2639, 0.7086, 0.8403], ["O", 0.0285, 0.0502, 0.7978], ["O", 0.8591, 0.5652, 0.5414], ["O", 0.6336, 0.6219, 0.4424], ["O", 0.8635, 0.3717, 0.9833], ["Hf", 0.1426, 0.1608, 0.7583], ["O", 0.5243, 0.0454, 0.4738], ["O", 0.5678, 0.8223, 0.6708], ["O", 0.1431, 0.3301, 0.7998], ["O", 0.5629, 0.3555, 0.6552], ["O", 0.4295, 0.8059, 0.844], ["O", 0.7046, 0.612, 0.711], ["Hf", 0.3512, 0.3786, 0.5122], ["O", 0.2277, 0.7834, 0.7812], ["Hf", 0.8905, 0.5965, 0.6958], ["O", 0.4452, 0.2418, 0.8389], ["Hf", 0.7091, 0.8825, 0.5326], ["O", 0.759, 0.2104, 0.4715], ["Ca", 0.6403, 0.1803, 0.527], ["O", 0.712, 0.2035, 0.8966], ["O", 0.2867, 0.8056, 0.6962], ["Ca", 0.1224, 0.2295, 0.5883], ["Hf", 0.1692, 0.5181, 0.9077], ["O", 0.7418, 0.9591, 0.9498], ["O", 0.8938, 0.5544, 0.7968], ["O", 0.9413, 0.3005, 0.5467], ["O", 0.0631, 0.0014, 0.6157], ["Ca", 0.0042, 0.7613, 0.4712], ["Ca", 0.374, 0.3468, 0.6922], ["O", 0.58, 0.7409, 0.5352], ["Hf", 0.5055, 0.1704, 0.7803], ["O", 0.117, 0.6123, 0.9792], ["Ca", 0.2364, 0.5698, 0.6073], ["O", 0.0124, 0.4186, 0.8935], ["O", 0.8848, 0.3784, 0.4375], ["Hf", 0.5458, 0.641, 0.682], ["O", 0.7056, 0.8398, 0.8639], ["O", 0.9621, 0.2775, 0.6385], ["O", 0.3242, 0.5537, 0.8046], ["O", 0.6461, 0.3933, 0.5658], ["O", 0.9679, 0.7637, 0.7152], ["O", 0.6582, 0.2701, 0.7683], ["Ca", 0.2275, 0.2197, 0.9309], ["O", 0.5701, 0.4181, 0.8898], ["Hf", 0.3188, 0.3786, 0.8178], ["Hf", 0.4924, 0.4179, 0.6018], ["Hf", 0.8251, 0.7013, 0.831], ["O", 0.8407, 0.4146, 0.7082]]}, "definitions": "The barrier for holes is the channel's valence edge less the insulator's, and that for electrons is the insulator's conduction edge less the channel's. By our own rule, the glass's valence edge passes over one filled level for every 20 anions, which in oxides usually puts it 0.2 to 0.7 eV under the highest, and with nitrogen can put it further. Its conduction edge passes over up to as many empty levels that are spread over fewer than ten atoms.", "run_times": ["r²SCAN and HSE06 on the channel's crystal in our DFT code (8 atoms): 26 s on 16 vCPUs (Intel Xeon).", "melt, quench and vibrations of the glass with PET-MAD, 6 runs (105 atoms): 2,150 to 2,675 s each on 4 vCPUs (AMD EPYC).", "r²SCAN relaxation of the glass in our DFT code, 6 runs (105 atoms): 153 to 1,442 s each on 16 vCPUs (AMD EPYC, Intel Xeon).", "levels of the glass in our DFT code, once with HSE06 and twice with dielectric-dependent PBE0, 6 runs (105 atoms): 426 to 1,017 s each on 16 vCPUs (AMD EPYC, Intel Xeon).", "melt and quench of the insulator on the channel with PET-MAD, 10 runs (219 atoms): 526 to 1,757 s each on 16 vCPUs (AMD EPYC, Intel Xeon).", "r²SCAN relaxation of the stack in our DFT code, 10 runs (219 atoms): 156 to 546 s each on 16 vCPUs (AMD EPYC, Intel Xeon)."]}